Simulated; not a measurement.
{"formula": "Fe5Ni2", "space_group": "I4/mmm", "property": "phonon spectrum", "method": {"name": "harmonic phonons by finite displacements in r²SCAN", "program": "The DFT code for the forces and phonopy 4.13 for the interpolation, with our own scripts for the force constants and sums", "known_error": "In our tests on crystals that r²SCAN makes magnetic metals, the highest optical frequency at Γ, without any longitudinal shift, was typically 4% from the measured one and at worst 19% (12 crystals), but it gave a stable ferromagnet (hcp Co) a large imaginary mode in two programs."}, "notes": ["The force constants are from frozen waves at 13 distinct wavevectors, on a superlattice that is at least 11 Å across.", "The electrons are smeared by 0.15 eV, which weakens any anomaly that comes from the Fermi surface.", "The sums over the modes are given whether or not the crystal survives to each temperature, and leave out anharmonicity, thermal expansion, the electrons' part and the spins' part.", "The k-points can move a metal's low modes far: in our tests a denser mesh raised one by half in one metal, and made a large imaginary one real in another.", "An instability that the Fermi surface causes between the calculated wavevectors could be missed, as could a weak one to a uniform strain.", "The Debye temperature is that of a Debye spectrum with the same mean frequency, and can lie far from the usual one, which rests on the sound waves.", "The dispersion's lines are in the reciprocal axes of the conventional cell, and run from Γ up to the wave that doubles the primitive cell. A point with * is interpolated, which is least sure for the lowest branches, and can make a real mode imaginary.", "Wavevectors q are in the reciprocal axes of the conventional cell.", "The remaining notes are on the crystal's structure and ground state.", "r²SCAN puts the magnetic metals Cr, Fe and Co too low in energy beside many of their compounds, so one that has been made can seem unstable, most of all where that element is among its competing phases.", "r²SCAN can give a metal moments that are too large, or that the real one lacks, and can choose the wrong order."], "caution": "Some of these results are doubtful; see the notes after them.", "structure": {"cell": {"a": 2.844, "c": 19.848}, "sites": [["Fe", "2a", 0, 0, 0], ["Fe", "4e", 0, 0, 0.146], ["Fe", "4e", 0, 0, 0.428], ["Ni", "4e", 0, 0, 0.2872]], "relaxed_in": "r²SCAN", "starting_structure": "a calculated one from the Alexandria database"}, "values": {"has_imaginary_modes": false, "highest_frequency_cm-1": 313, "optical_frequencies_at_gamma_cm-1": [121, 121, 122, 122, 159, 160, 216, 216, 233, 233, 254, 259, 273, 273, 283, 296, 296, 312], "frequencies_at_zone_boundary_cm-1": {"q = (0, 0, 1)": [60, 60, 65, 65, 83, 86, 167, 167, 187, 187, 210, 232, 248, 248, 262, 269, 269, 288, 297, 297, 312], "q = (1/2, 1/2, 0)": [64, 65, 167, 176, 187, 191, 192, 205, 221, 226, 227, 232, 237, 237, 244, 264, 271, 289, 297, 302, 306], "q = (1/2, 0, 1/2)": [93, 94, 166, 175, 175, 189, 189, 189, 203, 204, 204, 218, 224, 230, 248, 251, 278, 279, 296, 298, 312]}, "dispersion_cm-1": {"(ζ, 0, 0)": {"ζ = 0": [0, 0, 0, 121, 121, 122, 122, 159, 160, 216, 216, 233, 233, 254, 259, 273, 273, 283, 296, 296, 312], "ζ = 1/4*": [72, 84, 107, 108, 147, 153, 154, 165, 187, 212, 231, 234, 235, 242, 250, 260, 270, 281, 286, 303, 306], "ζ = 1/2": [93, 94, 167, 170, 184, 184, 189, 189, 203, 204, 204, 218, 224, 230, 246, 253, 274, 284, 292, 300, 312], "ζ = 3/4*": [58, 84, 117, 125, 127, 134, 179, 181, 188, 198, 212, 222, 242, 254, 256, 266, 272, 274, 281, 305, 305], "ζ = 1": [60, 60, 65, 65, 83, 86, 167, 167, 187, 187, 210, 232, 248, 248, 262, 269, 269, 288, 297, 297, 312]}, "(ζ, ζ, 0)": {"ζ = 0": [0, 0, 0, 121, 121, 122, 122, 159, 160, 216, 216, 233, 233, 254, 259, 273, 273, 283, 296, 296, 312], "ζ = 1/8*": [22, 76, 98, 98, 125, 129, 131, 181, 193, 214, 216, 218, 239, 250, 254, 275, 275, 275, 296, 297, 303], "ζ = 1/4": [58, 118, 127, 147, 148, 153, 160, 182, 207, 212, 221, 225, 250, 251, 257, 264, 274, 283, 283, 294, 301], "ζ = 3/8*": [67, 98, 158, 167, 181, 182, 184, 196, 207, 209, 212, 231, 246, 252, 258, 261, 281, 291, 293, 293, 304], "ζ = 1/2": [64, 65, 167, 176, 187, 191, 192, 205, 221, 226, 227, 232, 237, 237, 244, 264, 271, 289, 297, 302, 306]}, "(0, 0, ζ)": {"ζ = 0": [0, 0, 0, 121, 121, 122, 122, 159, 160, 216, 216, 233, 233, 254, 259, 273, 273, 283, 296, 296, 312], "ζ = 1/4*": [16, 16, 21, 107, 107, 135, 135, 142, 176, 212, 212, 237, 237, 251, 260, 273, 273, 284, 296, 296, 311], "ζ = 1/2": [31, 31, 43, 93, 93, 124, 149, 149, 191, 203, 203, 242, 242, 244, 261, 271, 271, 286, 297, 297, 311], "ζ = 3/4*": [47, 47, 64, 78, 78, 104, 161, 161, 193, 193, 204, 236, 246, 246, 262, 270, 270, 287, 297, 297, 311], "ζ = 1": [60, 60, 65, 65, 83, 86, 167, 167, 187, 187, 210, 232, 248, 248, 262, 269, 269, 288, 297, 297, 312]}}, "density_of_states": {"bin_width_cm-1": 20, "percent_of_modes": [0, 0, 1, 3, 5, 4, 3, 7, 8, 11, 10, 10, 10, 10, 13, 6]}, "mean_frequency_cm-1": 211, "mean_frequency_by_element_cm-1": {"Fe": 223, "Ni": 179}, "debye_temperature_of_the_mean_frequency_K": 404, "widest_gap_cm-1": 0, "zero_point_energy_meV_per_atom": 39.2, "vibrational_free_energy_meV_per_atom": {"50 K": 39, "100 K": 37, "200 K": 23, "298 K": 0, "600 K": -115, "1000 K": -325}, "vibrational_entropy_J_per_K_mol_atoms": {"50 K": 1.6, "100 K": 7.0, "200 K": 18.7, "298 K": 27.4, "600 K": 44.0, "1000 K": 56.6}, "isochoric_heat_capacity_J_per_K_mol_atoms": {"50 K": 3.9, "100 K": 12.5, "200 K": 20.4, "298 K": 22.7, "600 K": 24.4, "1000 K": 24.7}, "isochoric_specific_heat_at_298_K_J_per_g_K": 0.401, "mean_on_site_force_constant_N_per_m": {"Fe": 177, "Ni": 126}, "rms_displacement_along_one_axis_at_298_K_Å": {"Fe": 0.072, "Ni": 0.09}, "rms_displacement_along_one_axis_at_0_K_Å": {"Fe": 0.039, "Ni": 0.044}, "rms_displacement_by_axis_at_298_K_Å": {"Fe": {"c": 0.071, "perpendicular to c": 0.072}, "Ni": {"c": 0.079, "perpendicular to c": 0.095}}}, "ground_state": {"method": "r²SCAN", "program": "dft", "energy_above_hull_meV_per_atom": 46, "magnetic_order": "ferromagnetic", "kind_of_order_is_decided_in_this_method": false}, "notes_on_the_results": {"notes": ["Those differ slightly, which adds to the error of any difference between the runs, and can by itself fail a check.", "The zone's boundary is listed only where a wave doubles the cell. The softest mode there has 52% of its kinetic energy on Ni and 48% on Fe, and moves the atoms mostly perpendicular to c. Ni moves furthest.", "The spectrum has no gap wider than 6 cm⁻¹.", "The forces are those of its calculated ferromagnetic order at 0 K.", "The remaining notes are on the crystal's structure and ground state.", "The magnetic order is undecided, since the lowest states are too close to rank with confidence."]}, "run_times": {"this_property": ["r²SCAN single point (7 atoms, 1,600 k-points, spin-polarised): 76 s on 4 vCPUs (Intel Xeon).", "r²SCAN single point, 24 runs (spin-polarised): from 64 s (7 atoms, 1,600 k-points) to 9.7 min (14 atoms, 800 k-points) on 16 vCPUs, summing to 96 min.", "r²SCAN single point, 37 runs (28 atoms, 400 k-points, spin-polarised): 5.0 to 19 min each on 32 vCPUs, summing to 6.3 h.", "r²SCAN single point, 13 runs (28 atoms, 400 k-points, spin-polarised): 65 min to 2.8 h each on 16 vCPUs, summing to 27 h.", "phonopy, phonon spectrum and thermal properties from given force constants (7 atoms): 2 s on 4 vCPUs (AMD EPYC).", "phonopy, phonon density of states from given force constants (7 atoms): 2 s on 4 vCPUs (AMD EPYC).", "phonopy, phonon dispersion from given force constants (7 atoms): 2 s on 4 vCPUs (AMD EPYC).", "Together these used 654 vCPU-hours."]}}